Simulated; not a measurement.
{"formula": "MgVO3", "space_group": "Cmcm", "property": "electric field gradients and quadrupole couplings", "method": {"name": "r²SCAN+U (U = 1 eV on V)", "program": "dft", "known_error": "In our tests on 74 crystals, none a known magnet or with a U, 83 quadrupole couplings lay typically 10% from the measured ones, but small ones can be far off, and in four salts with nearly degenerate d orbitals Fe's Mössbauer splittings were mostly 1.6 to 3 times too large."}, "notes": ["The gradients are for atoms at rest. Vzz is the tensor's principal value of largest size. A coupling is the size of eQVzz/h, for the isotope's tabulated quadrupole moment Q (Stone, IAEA, INDC(NDS)-0833, 2021). A site's number counts its element's sites in the structure's order.", "The gradients are those of the magnetic state, whose order, uneven filling of the orbitals or slight distortion can give a site a gradient or an asymmetry that the structure's symmetry forbids. Where it makes a site's atoms differ, the largest is given. An NQR line leaves out the hyperfine field of that order, which would split it.", "The remaining notes are on the crystal's structure and ground state.", "r²SCAN+U can choose the wrong magnetic order, or give one to a crystal that really has none.", "A U can give moments to a compound with one d electron that really has none, as it does the metal SrVO₃, and VO₂, whose ions really pair."], "caution": "Some of these results are doubtful; see the notes after them.", "structure": {"cell": {"a": 5.258, "b": 10.106, "c": 5.228}, "sites": [["Mg", "4c", 0, 0.0744, 0.25], ["V", "4c", 0, 0.4294, 0.25], ["O", "4c", 0, 0.2662, 0.25], ["O", "8e", 0.2623, 0, 0]], "relaxed_in": "r²SCAN+U (U = 1 eV on V)", "starting_structure": "a calculated one from the Materials Project"}, "values": {"sites": {"Mg": {"Vzz_1e21_V_per_m2": -0.186, "asymmetry": 0.14, "isotope": "25Mg", "quadrupole_coupling_size_MHz": 0.893, "highest_NQR_line_MHz": 0.267}, "V": {"Vzz_1e21_V_per_m2": 7.81, "asymmetry": 0.06, "Vzz_axis": "along b (towards a neighbouring O)", "isotope": "51V", "quadrupole_coupling_size_MHz": 9.82, "highest_NQR_line_MHz": 2.1}, "O1": {"Vzz_1e21_V_per_m2": 0.89, "asymmetry": 0.34, "isotope": "17O", "quadrupole_coupling_size_MHz": 0.548, "highest_NQR_line_MHz": 0.161}, "O2": {"Vzz_1e21_V_per_m2": -1.95, "asymmetry": 0.99, "isotope": "17O", "quadrupole_coupling_size_MHz": 1.21, "highest_NQR_line_MHz": 0.32}}}, "ground_state": {"method": "r²SCAN+U", "program": "dft", "energy_above_hull_meV_per_atom": 0, "magnetic_order": "antiferromagnetic", "kind_of_order_is_decided_in_this_method": false}, "notes_on_the_results": {"notes": ["By Löwdin's projections, V's d orbitals hold 3.26 electrons, and dxy + dx²−y² − (dxz + dyz)/2 − dz² is +0.44, with z along the axis of Vzz. These counts move charge from anions to cations, so they compare only between sites with like neighbours, and to about 0.03 electron. A positive imbalance makes Vzz more positive, but uneven p orbitals, which aren't counted, often outweigh it.", "Where the asymmetry is near 1, Vzz's sign and axis say little.", "The remaining notes are on the crystal's structure and ground state.", "The magnetic order is undecided, since the lowest states are too close to rank with confidence.", "The gap depends on the order: in r²SCAN+U and on the same k-points, another state, with a net moment of 1.0 μB per formula unit, has a gap that is 0.14 eV narrower.", "The electrons with a U may settle in several states, and this is the lowest that a search found in this cell."]}, "run_times": {"this_property": ["r²SCAN+U single point with electric field gradients (20 atoms, 144 k-points, spin-polarised): 29 s on 16 vCPUs (AMD EPYC).", "r²SCAN+U single point (20 atoms, 144 k-points, spin-polarised): 32 s on 16 vCPUs (AMD EPYC).", "Together these used 16 vCPU-minutes."]}}